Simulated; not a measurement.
{"formula": "Pm6TcO12", "space_group": "R-3", "property": "refractive index and optical absorption", "method": {"name": "r²SCAN by independent particles, moved to HSE06's gap, without excitons, local fields, phonons or spin–orbit coupling", "program": "our DFT code", "known_error": "We have no test on magnets or with 4f electrons held in the core, and in our tests on 54 other crystals with direct gaps over 1.2 eV, it missed the refractive index measured below the gap by 3% on average."}, "notes": ["The onsets share the error of HSE06's gap. In our one test on a magnet of a 4d or 5d metal HSE06's gap was about 2 eV wider than the measured one, and in 44 magnetic insulators of 3d metals it missed by 0.7 eV on average.", "Coordinates of k are in the reciprocal axes of the conventional cell.", "The remaining notes are on the crystal's structure and ground state.", "Pm is calculated as trivalent, with its 4f electrons held in the core, so their moment and levels are left out. Its PAW file is pslibrary's, regenerated with an added f projector that was set by agreement with VASP.", "r²SCAN can choose the wrong magnetic order, or give one to a crystal that really has none."], "caution": "Some of these results are doubtful; see the notes after them.", "values": {"refractive_index_at_long_wavelengths": 2.19, "electronic_permittivity": 4.78, "refractive_index_at_589_nm": 2.27, "refractive_index_at_589_nm_by_polarisation": {"across c": 2.29, "along c": 2.23}, "birefringence_at_long_wavelengths": 0.059, "birefringence_at_589_nm": 0.052, "abbe_number": null, "onset_of_direct_absorption_at_1_per_μm_eV": 1.69, "onset_above_band_gap_eV": 0.07, "onset_of_direct_absorption_at_10_per_μm_eV": 3.13, "direct_absorption_at_589_nm_per_μm": 0, "efficiency_of_an_ideal_solar_cell_0.5_μm_thick_by_direct_absorption_percent": 13.2}, "structure": {"cell": {"a": 10.046, "c": 9.638}, "sites": [["Pm", "18f", 0.0464, 0.2572, 0.6453], ["Tc", "3a", 0, 0, 0], ["O", "18f", 0.0368, 0.2259, 0.4031], ["O", "18f", 0.0407, 0.1801, 0.8925]], "relaxed_in": "r²SCAN", "starting_structure": "a calculated one from the Open Quantum Materials Database"}, "ground_state": {"method": "r²SCAN", "program": "our DFT code", "energy_above_hull_meV_per_atom": 6, "magnetic_order_without_4f_moments": "ferromagnetic", "kind_of_order_is_decided_in_this_method": false}, "notes_on_the_results": {"notes": ["Every transition is moved up by 1.27 eV, which makes the least direct gap 1.63 eV, as in HSE06. That is also its band gap.", "The transition across r²SCAN's least direct gap, at the zone-boundary point k = (0.5, 0, 0.5), is forbidden or nearly so: its Kane energy 2|p|²/m is under 0.01 eV. No transition at that point up to 3.0 eV higher has a mean Kane energy of 1 eV.", "The polarisations' onsets lie close together: their spread, from where one reaches 1 per μm to where all do, is 0.03 eV.", "Up to 9 eV, the mean ε₂, smoothed by 0.1 eV, has peaks of 0.48 at 1.8 eV, 3.9 at 3.9 eV, 0.90 at 5.7 eV and 4.9 at 7.7 eV.", "The mean index rises by 0.2265 from 656 to 486 nm, for an Abbe number of 5.6, which doesn't count, since the crystal absorbs at or near those wavelengths.", "Sunlight (AM1.5G) offers 24.7 mA/cm² above the band gap of 1.63 eV, of which a film 500 nm thick on a mirror, with no reflection at its front, absorbs 11.0. With only the radiative loss of a perfect absorber with that gap, a film's efficiency would be 13.2%. That is as uncertain as the absorption near the edge.", "The shift exceeds the gap that it corrects, so the strength of the absorption near the edge is uncertain. Where that absorption is strong, the index is uncertain too, even at long wavelengths. In a magnet one shift for all transitions is crude, and those within an ion's own shell, which colour many such crystals, are missing. The 4f electrons of Pm are held in the core, so every transition from or to them is missing, and the real crystal can absorb light below these onsets.", "HSE06 can hold up moments and open a false gap in a compound of a 4d or 5d metal that is really a metal, as many ruthenates and molybdates are.", "The remaining notes are on the crystal's structure and ground state.", "The magnetic order is undecided, since the lowest states are too close to rank with confidence.", "Without a U, the gap in r²SCAN of a compound with moments on an open d shell can be several times too narrow."]}, "run_times": {"this_property": ["Our DFT code, HSE06 single point with band energies (19 atoms, 28 k-points, bands at 3 k-points, spin-polarised): 4.2 min on 16 vCPUs (Intel Xeon).", "Our DFT code, r²SCAN single point with independent-particle optics (19 atoms, 160 k-points, 172 bands, k·p interpolation between the k-points, spin-polarised): 33 s on 16 vCPUs (AMD EPYC).", "Our DFT code, r²SCAN single point with independent-particle optics (19 atoms, 160 k-points, 1 k-point for the optics, 58 empty bands, spin-polarised): 25 s on 16 vCPUs (Intel Xeon).", "Together these used 83 vCPU-minutes."]}}